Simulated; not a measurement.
{"formula": "LaSnTe", "space_group": "I4/mmm", "property": "band gap", "method": {"name": "HSE06, without phonons or spin–orbit coupling", "program": "dft", "known_error": "In our tests HSE06 closed several narrow gaps, of up to 0.3 eV, and an optical one of 0.75 eV. A zero can also be false where the real crystal has a lower symmetry."}, "notes": ["The calculation keeps the crystal's symmetry, so it could miss a gap that needs orbitals or charges to order, or atoms to pair."], "values": {"band_gap_eV": 0.0, "band_gap_with_spin_orbit_eV": null}, "structure": {"cell": {"a": 4.364, "c": 19.805}, "sites": [["La", "4e", 0, 0, 0.142], ["Sn", "4c", 0, 0.5, 0], ["Te", "4e", 0, 0, 0.312]], "relaxed_in": "r²SCAN+rVV10", "starting_structure": "a calculated one from the Alexandria database"}, "ground_state": {"method": "r²SCAN+rVV10", "program": "dft", "energy_above_hull_meV_per_atom": 54, "band_gap_eV": 0.0, "band_gap_with_spin_orbit_eV": 0.0, "magnetic_order": "none"}, "notes_on_the_results": {"notes": ["HSE06 with spin–orbit coupling wasn't run, since so plain a metal would have no gap with it either."]}, "run_times": {"this_property": ["HSE06 single point with band energies (6 atoms, 72 k-points, bands at 7 k-points): 24 s on 16 vCPUs (Intel Xeon)."]}}